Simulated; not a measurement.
{"formula": "LiPaTiO5", "space_group": "C2/c", "property": "band gap", "method": {"name": "HSE06, without phonons or spin–orbit coupling, but for the values that name the coupling", "program": "dft", "known_error": "In our three tests on gaps that end in an empty f level, HSE06 without spin–orbit coupling lay 0 to 1.1 eV above the measured optical gap."}, "notes": ["HSE06's band edges were sought on its k-mesh, at points where the ground state's bands lie at or near their edges, and where its own levels pointed to a narrower gap. So a place that symmetry doesn't fix is usually taken from those bands, and is only rough.", "The change that spin–orbit coupling makes to the gap is from HSE06 made self-consistent with it.", "Coordinates of k are in the reciprocal axes of the conventional cell.", "The remaining notes are on the crystal's structure and ground state.", "Few compounds of Pa have been made, so a missing competing phase is likelier than usual."], "values": {"band_gap_eV": 5.08, "gap_type": "indirect", "valence_top_at": "near k = (0.38, 1, −0.2)", "conduction_bottom_at": "zone-boundary point k = (0, 1, 0)", "least_direct_gap_eV": 5.15, "least_direct_gap_at": "zone-boundary point k = (0, 1, 0)", "band_gap_with_spin_orbit_eV": 4.85, "gap_type_with_spin_orbit": "direct, or nearly so", "least_direct_gap_with_spin_orbit_eV": 4.85}, "structure": {"cell": {"a": 6.267, "b": 10.215, "c": 7.841, "beta": 112.36}, "sites": [["Li", "4e", 0, 0.0259, 0.25], ["Pa", "4c", 0.25, 0.25, 0], ["Ti", "4e", 0, 0.4663, 0.25], ["O", "4e", 0, 0.8341, 0.25], ["O", "8f", -0.0001, 0.3587, 0.0664], ["O", "8f", 0.2418, 0.0714, 0.1611]], "relaxed_in": "r²SCAN", "starting_structure": "a calculated one from the Alexandria database"}, "ground_state": {"method": "r²SCAN", "program": "dft", "energy_above_hull_meV_per_atom": 106, "band_gap_eV": 3.66, "band_gap_with_spin_orbit_eV": 3.37, "magnetic_order": "none"}, "run_times": {"this_property": ["HSE06 single point with band energies, 2 runs (16 atoms): 43 s (3×3×3 k-mesh, bands at 2 k-points) and 79 s (24 k-points, bands at 4 k-points) on 16 vCPUs (Intel Xeon).", "HSE06+SOC single point with band energies (16 atoms, 3×3×3 k-mesh, bands at 2 k-points): 4.3 min on 16 vCPUs (Intel Xeon).", "Together these used 1.7 vCPU-hours."]}}